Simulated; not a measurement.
{"title": "2 As (top layer) → As₂(g) + a dimer vacancy, at the two atoms of one dimer (bare As and bare As) on InAs(001)-β2(2×4)", "sort": "desorption of a group V dimer", "process": "epitaxy on InAs from the vapour, or its doping, pretreatment or contamination", "equation": "2 As (top layer) → As₂(g) + a dimer vacancy", "surface": "InAs(001)-β2(2×4): two As dimers on top and one in a trench. It is clean. The site is the two atoms of one dimer (As and As), which are bare. That dimer is a top one.", "series": [{"series": "desorption of a group V dimer, as the crystal changes (reaction: 2 As (top layer) → As₂(g) + a dimer vacancy; face: (001)-β2(2×4); cover of the other sites: none; at the two atoms of one dimer (bare As and bare As))", "what_changes": "the crystal", "here": "InAs"}, {"series": "desorption of a group V dimer, as the face changes (reaction: 2 As (top layer) → As₂(g) + a dimer vacancy; crystal: InAs; cover of the other sites: none; at the two atoms of one dimer (bare As and bare As))", "what_changes": "the face", "here": "(001)-β2(2×4)"}], "method": {"slab": "The slab has 7 atomic layers, and was built at the bulk's r²SCAN+rVV10 lattice constants. Its lowest two layers are held, as is the underside's ending of H on three dangling bonds in four. The top's reconstruction and cover were chosen, and weren't tested against others. For this record DFT relaxed all but the 56 held atoms of the slab's 124 (In₄₄As₅₆H₂₄), in a periodic cell of 17.20 by 17.20 Å at 90° (2.96 nm²) that is 25 Å high.", "dft": "Plane-wave PAW DFT in our DFT code, with a cutoff of 510 eV (around which the plane waves fade out), the single k-point (0.25, 0.25), Gaussian smearing of 0.02 eV and a dipole correction. Each gas is one molecule in a box, at the same cutoff. Structures were converged on r²SCAN+rVV10's own forces, to 0.03 eV/Å unless a doubt says otherwise, by our optimiser, in which a learned potential only chooses the next point. Each energy is then a single point with a search for lower electronic states, magnetic ones included. The values in HSE06-D3(BJ), rev-vdW-DF2 and RPBE are such single points on r²SCAN+rVV10's structures, and not those methods' own minima or saddles. RPBE has no dispersion term, so can put a state that dispersion binds, as it does a large adsorbed molecule, far too high.", "search": "Paths were searched with the potential PET-MAD (PET-MAD-S 1.6, learned from r²SCAN without spin), with D3(BJ) added. From 1 choice of reacting atoms it relaxed 95 poses with the bonds half made, tried to climb from 3 of them to saddles, and drove the bonds from 10 other starts, and found 5 paths, repeats included. 2 of the lowest paths were then tried in DFT. The record gives one that runs downhill from the gas if there is one, and otherwise the lowest, preferring those without side reactions. A lower path, or another reaction altogether, may exist.", "zero_point_terms": "They are harmonic, from the vibrations of 14 atoms at and around the reacting bonds, with all the others held. Each is for r²SCAN+rVV10's own states, and needn't suit a method whose value is between others.", "warnings": "The optimiser's points go through the program's interface for dynamics, which can warn of a trajectory's energy whenever the search jumps to an unrelated structure. A real change of electronic state at a given structure shows against its single point, and is then listed as a doubt."}, "known_errors": ["This sort of step hasn't been checked against measurements. Where 17 of our saddles' energies from the gas were set against experiments, mostly for small molecules on silicon and metals, r²SCAN+rVV10 was off by 0.38 eV on average (70% of their mean size), and too low in 16. On the same structures the error was 0.30 eV (55%) in rev-vdW-DF2, 0.28 eV (51%) in RPBE.", "In 94 random steps of this kind, a second search with two to four times the tries found a path more than 0.1 eV lower, or one with no barrier, in 6, where barriers averaged 1.0 eV. Six slower ones hadn't ended, and neither search can find a mechanism that wasn't among its routes.", "On our structures, mostly of non-metals, VASP's single points repeated 133 of r²SCAN+rVV10's barriers to 0.008 eV on average (1% of their mean size), and 159 reaction energies to 0.012 eV (1%). A finer k-mesh moved such values by under 0.01 eV on average (under 1%), and by 0.17 eV at most.", "Energies are electronic ones, extrapolated to no smearing, with no zero-point, thermal or entropy terms and no spin–orbit coupling. They hold for this slab and coverage, and the slab's size wasn't varied for this case."], "doubts": ["The two atoms are the first to leave a perfect layer, and leave a vacancy in it. So these values needn't be those that are measured as a whole layer desorbs."], "reacting_bonds": {"site_and_mechanism": "the two atoms leave together", "bonds_to_break": ["As4–In13", "As4–In14", "As6–In17", "As6–In16"]}, "outcome": "No saddle was found. The atoms were dragged into the product's bonding, and fell out of it when they were let go. So as far as it was followed, the step needs only the rise to the products apart. The rest of the way to the gas wasn't calculated.", "values": [{"quantity": "rise with no saddle", "definition": "The energy of the products apart less that of the surface before the step. r²SCAN+rVV10 found no saddle on the way. The other methods didn't test for one.", "eV": {"r²SCAN+rVV10": 2.94, "HSE06-D3(BJ)": 3.29, "rev-vdW-DF2": 2.48, "RPBE": 1.95}, "agreement": "The slab's 3 methods with dispersion span 0.81 eV, or 28% of r²SCAN+rVV10's value.", "zero_point_term_to_add_eV": {"r²SCAN+rVV10": -0.04}}, {"quantity": "reaction energy", "definition": "The energy of the products apart less that of the surface before the step. It's negative where the step releases energy. The surface after is the lowest of 2 relaxed forms.", "eV": {"r²SCAN+rVV10": 2.94, "HSE06-D3(BJ)": 3.29, "rev-vdW-DF2": 2.48, "RPBE": 1.95}, "agreement": "The slab's 3 methods with dispersion agree on the sign, and span 0.81 eV, or 28% of r²SCAN+rVV10's value. RPBE, without dispersion, has the same sign as r²SCAN+rVV10.", "zero_point_term_to_add_eV": {"r²SCAN+rVV10": -0.04}}], "states": {"about": "All of these are r²SCAN+rVV10's, unless a key names another method. An atom's number is its place in the cell, and a bonded neighbour is any atom within about 1.3 times the sum of the covalent radii, which at a saddle can be a mere contact. Energies count from the surface before the step, with any arriving gas far away. Bader's charges are left out where their basins were doubtful, and on a slab with covalent bonds between like atoms, where their signs can mislead. Löwdin's are on another scale, and are too positive by the electrons that their orbitals miss, as their mean shows. A slab's gap and edges are those of the whole thin slab at its k-points, surface states and underside included, so they aren't the material's own. Those points omit Γ, so they can overstate even the slab's gap, and serve only to compare states. Where a molecule has no bound empty level, its LUMO is a state of its box. The dipole is the whole cell's, and is positive where its positive end is on top.", "in_order": [{"state": "the surface before the step", "is": "a minimum", "energy_eV": 0.0, "lengths_Å": {"As4–In13": 2.71, "As4–In14": 2.59, "As6–In17": 2.59, "As6–In16": 2.72}, "bonded_neighbours_Å": {"As4": "As6 2.48, In14 2.59, In13 2.71", "As6": "As4 2.48, In17 2.59, In16 2.72", "In13": "As30 2.63, As3 2.71, As4 2.71, As26 2.74", "In14": "As4 2.59, As31 2.61, As27 2.65", "In16": "As30 2.63, As5 2.71, As6 2.72, As34 2.74", "In17": "As6 2.59, As31 2.61, As35 2.65"}, "loewdin_charges_e": {"As4": -0.12, "As6": -0.12, "In13": 0.22, "In14": 0.36, "In16": 0.23, "In17": 0.36, "mean of all atoms": 0.03}, "gap_eV": {"r²SCAN+rVV10": 1.1, "HSE06-D3(BJ)": 1.47}, "band_edges_from_the_vacuum_eV": {"r²SCAN+rVV10": {"highest_filled": -5.26, "lowest_empty": -4.15}, "HSE06-D3(BJ)": {"highest_filled": -5.45, "lowest_empty": -3.98}}, "dipole_e_Å": -0.65}, {"state": "the path's start", "is": "a minimum", "energy_eV": 0.0, "lengths_Å": {"As4–In13": 2.71, "As4–In14": 2.59, "As6–In17": 2.59, "As6–In16": 2.72}}, {"state": "the path's end", "is": "no minimum, but the point to which the atoms were dragged", "energy_eV": 2.68, "lengths_Å": {"As4–In13": 4.67, "As4–In14": 4.48, "As6–In17": 4.31, "As6–In16": 5.15}, "other_bonds_since_the_reactants": "In13–In14 and In16–In17 formed"}, {"state": "the surface after the step", "is": "a minimum", "bonded_neighbours_Å": {"In13": "As30 2.64, As3 2.69, As26 2.70, In14 2.91", "In14": "As31 2.69, As27 2.71, In13 2.91", "In16": "As30 2.64, As5 2.69, As34 2.70, In17 2.90", "In17": "As31 2.68, As35 2.70, In16 2.90"}, "loewdin_charges_e": {"In13": 0.15, "In14": 0.28, "In16": 0.15, "In17": 0.28, "mean of all atoms": 0.03}, "gap_eV": {"r²SCAN+rVV10": 1.1, "HSE06-D3(BJ)": 1.44}, "band_edges_from_the_vacuum_eV": {"r²SCAN+rVV10": {"highest_filled": -5.05, "lowest_empty": -3.95}, "HSE06-D3(BJ)": {"highest_filled": -5.21, "lowest_empty": -3.77}}, "dipole_e_Å": -0.34, "other_bonds_since_the_reactants": "In13–In14 and In16–In17 formed"}, {"state": "the leaving gas", "is": "a molecule of As₂", "bonded_neighbours_Å": {"As4": "As6 2.09", "As6": "As4 2.09"}, "loewdin_charges_e": {"As4": 0.06, "As6": 0.06, "mean of all atoms": 0.06}, "homo_lumo_gap_eV": {"r²SCAN+rVV10": 3.47, "HSE06-D3(BJ)": 4.03}}]}, "structures": {"about": "Positions in Å of the reacting groups and the atoms that hold them, with the vacuum along +z. The slab is periodic in its plane, so two bonded atoms may be printed a cell apart. The minima and saddles are r²SCAN+rVV10's.", "the path's start": "As3 4.46 7.36 16.24; As4 8.64 7.35 16.25; As5 4.46 9.84 16.25; As6 8.64 9.83 16.25; In13 6.55 6.69 14.65; In14 10.19 6.61 14.31; In16 6.55 10.51 14.66; In17 10.20 10.58 14.33; As26 6.53 4.30 13.32; As27 10.88 4.29 13.22; As30 6.57 8.60 12.85; As31 10.95 8.60 12.80; As34 6.53 12.90 13.33; As35 10.88 12.89 13.22", "the surface after the step": "As3 4.79 7.36 16.18; As5 4.80 9.84 16.19; In13 6.72 6.57 14.48; In14 9.63 6.49 14.27; In16 6.73 10.62 14.49; In17 9.63 10.70 14.28; As26 6.51 4.21 13.20; As27 10.88 4.32 13.25; As30 6.64 8.60 12.80; As31 10.84 8.60 13.13; As34 6.51 12.99 13.21; As35 10.88 12.86 13.25"}, "run_times": ["relaxations with the learned potential PET-MAD and D3(BJ) (124 atoms): 26 s on 8 vCPUs (AMD EPYC).", "search for the step's paths with the learned potential PET-MAD and D3(BJ) (124 atoms): 1,930 s on 16 vCPUs (AMD EPYC).", "r²SCAN+rVV10 relaxation in our DFT code, with the learned potential PET-MAD choosing the steps, 3 runs (122 to 124 atoms): 174 to 427 s each on 16 vCPUs (AMD EPYC, Intel Xeon).", "r²SCAN+rVV10 single point in our DFT code, with a search for lower electronic states, 6 runs (122 to 124 atoms): 246 to 698 s each on 16 vCPUs (AMD EPYC, Intel Xeon).", "r²SCAN+rVV10 search for saddles and their ends in our DFT code, with the learned potential PET-MAD choosing the steps (124 atoms): 11,788 s on 16 vCPUs (AMD EPYC).", "r²SCAN+rVV10 relaxation of a molecule in our DFT code, with the learned potential PET-MAD choosing the steps (2 atoms): 31 s on 8 vCPUs (AMD EPYC).", "r²SCAN+rVV10 single point of a molecule in our DFT code, with a search for lower electronic states (2 atoms): 42 s on 8 vCPUs (AMD EPYC).", "rev-vdW-DF2 single point of a molecule in our DFT code, with a search for lower electronic states (2 atoms): 16 s on 8 vCPUs (AMD EPYC).", "RPBE single point of a molecule in our DFT code, with a search for lower electronic states (2 atoms): 10 s on 8 vCPUs (AMD EPYC).", "HSE06-D3(BJ) single point of a molecule in our DFT code, with a search for lower electronic states (2 atoms): 17 s on 8 vCPUs (AMD EPYC).", "rev-vdW-DF2 single point in our DFT code, with a search for lower electronic states, 2 runs (122 to 124 atoms): 229 to 244 s each on 16 vCPUs (AMD EPYC).", "RPBE single point in our DFT code, with a search for lower electronic states, 2 runs (122 to 124 atoms): 189 to 192 s each on 16 vCPUs (AMD EPYC).", "HSE06-D3(BJ) single point in our DFT code, with a search for lower electronic states, 2 runs (122 to 124 atoms): 38 to 43 s each on one H200.", "r²SCAN+rVV10 force constants by finite differences in our DFT code, 2 runs (122 to 124 atoms): 1,878 to 3,527 s each on 16 vCPUs (AMD EPYC).", "r²SCAN+rVV10 force constants by finite differences in our DFT code (2 atoms): 32 s on 8 vCPUs (AMD EPYC)."]}